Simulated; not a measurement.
{"formula": "Hf2TiPd4As4", "space_group": "Pm", "property": "surface energy and work function", "of": {"face": "(1 0 0)", "terminations": ["Ti, with Pd at 0.68 Å beneath it as cut", "Pd, with As at 0.45 Å, As at 0.69 Å, Pd at 1.41 Å, Hf at 1.99 Å, Hf at 2.56 Å, Pd at 3.16 Å, As at 3.90 Å, As at 4.13 Å, Pd at 4.58 Å and Ti at 5.27 Å beneath it as cut"]}, "method": {"name": "r²SCAN on a slab", "program": "dft", "known_error": "In our r²SCAN tests, work functions were 0.2 eV too low on average and up to 0.7 (37 faces of 16 crystals), and five elements' mean surface energies within 21% of measurement; compounds' are untested."}, "notes": ["The surface stress is rough: in our test on one face of a metal, it went from 0.8 to 1.9 N/m with the mesh and the thickness.", "The slab's two sides differ, so its energy and stress are their means, and any pair of numbers is in the order of the terminations.", "The slab is bare and stoichiometric. A learned potential (PET-OMat) chose its cut and starting positions, from which r²SCAN relaxed it, with its middle held. A reconstruction may have been missed, and no other thickness was tried.", "The values leave out spin–orbit coupling."], "caution": "The crystal's structure or ground state is in some doubt; see the notes after the results.", "values": {"mean_surface_energy_J_per_m2": 1.15, "work_function_eV": [3.41, 5.01], "mean_tensile_surface_stress_averaged_over_directions_N_per_m": -1.4, "outer_atoms_move_out_from_slab_middle_A": [{"Ti": -0.51}, {"Pd": -0.26}]}, "structure": {"cell": {"a": 6.489, "b": 3.863, "c": 7.662, "beta": 90.76}, "sites": [["Hf", "1a", 0, 0, 0], ["Hf", "1b", 0.0871, 0.5, 0.3809], ["Ti", "1a", 0.5042, 0, 0.8724], ["Pd", "1a", 0.3988, 0, 0.259], ["Pd", "1a", 0.9094, 0, 0.6286], ["Pd", "1b", 0.1795, 0.5, 0.7508], ["Pd", "1b", 0.6928, 0.5, 0.1263], ["As", "1a", 0.3289, 0, 0.5752], ["As", "1a", 0.7995, 0, 0.3163], ["As", "1b", 0.2941, 0.5, 0.0612], ["As", "1b", 0.7616, 0.5, 0.8043]], "relaxed_in": "r²SCAN", "starting_structure": "a calculated one from the Open Quantum Materials Database", "slab": {"atoms": 22, "thickness_A": 13.0, "surface_cell": {"a": 3.86, "b": 7.66, "gamma": 90.0}}}, "ground_state": {"method": "r²SCAN", "program": "dft", "energy_above_hull_meV_per_atom": 5, "magnetic_order": "none"}, "notes_on_the_results": {"notes": ["The cut breaks 10.1 Ti–Pd (2.99 to 3.25 Å), 6.8 Pd–As (2.63 Å), 6.8 Pd–Pd (2.91 Å), 6.8 Ti–As (2.61 Å) and 3.4 Hf–Ti (3.35 Å) bonds per nm², for the two new faces together.", "Another cut of this face gives 1.06 J/m², as the mean of its two sides.", "The remaining notes are on the crystal's structure and ground state.", "The ground state's bands, in r²SCAN, touch or overlap only slightly, and that functional can close a real gap."]}, "run_times": {"this_property": ["The learned potential PET-OMat, first guess at the structure, which DFT may not use (11 atoms): 10 s on 4 vCPUs (AMD EPYC).", "The learned potential PET-OMat, screening and relaxations of candidate slabs, 3 runs (at most 112 atoms): from 60 s (1 face) to 4.2 min (15 faces) on 16 vCPUs (Intel Xeon), summing to 6.5 min.", "r²SCAN relaxation in a fixed cell, 6 runs (cell with vacuum): from 59 s (33 atoms, 40 k-points, 6 steps) to 10 min (66 atoms, 20 k-points, 7 steps) on 16 vCPUs, summing to 20 min.", "r²SCAN single point, 12 runs: from 24 s (11 atoms, 1,134 k-points) to 6.0 min (66 atoms, 42 k-points, cell with vacuum) on 16 vCPUs, summing to 25 min.", "Together these used 14 vCPU-hours.", "These runs were for 6 cuts of its faces together."]}}